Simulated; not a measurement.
{"formula": "WGe2", "space_group": "I4/mmm", "property": "dilute substitutional solute", "of": {"solute": "As"}, "method": {"name": "r²SCAN supercell, relaxed in a fixed cell and corrected for its strain", "program": "dft", "known_error": "In pure non-magnetic metals, plain r²SCAN missed 22 measured heats of solution by 0.13 eV on average and up to 0.5, 32 changes of volume by 0.6 Å³ and up to 3.8, with transition metals' the worst, and 18 bindings with a vacancy by 0.07 eV and up to 0.2, and all three heats at saturation were 0.3 to 0.7 eV too high; no compound was checked."}, "notes": ["One atom of As took the place of one of Ge or W in a supercell of 48 atoms that repeats every 9.4 Å, and the atoms were relaxed in the fixed cell. Each of two unlike sites was calculated.", "The values leave out spin–orbit coupling.", "The remaining notes are on the crystal's structure and ground state.", "The measured crystal that matches it was made under high pressure, and may be only metastable at normal pressure.", "A real form can lie above another if it is made at high pressure or temperature. DFT can also misrank two forms, as r²SCAN puts rutile above anatase, and hcp Co above bcc."], "caution": "Some of these results are doubtful; see the notes after them.", "values": {"replaces": "Ge", "heat_of_solution_from_its_element_eV": 0.29, "chemical_potential_of_the_replaced_atom_for_that_heat_from_its_element_eV": 0.0, "heat_of_solution_at_saturation_eV": 0.45, "change_of_volume_Å3_per_solute_atom": 1.1}, "structure": {"cell": {"a": 3.323, "c": 8.179}, "sites": [["W", "2a", 0, 0, 0], ["Ge", "4e", 0, 0, 0.3377]], "relaxed_in": "r²SCAN", "starting_structure": "a calculated one from the Materials Project"}, "ground_state": {"method": "r²SCAN", "program": "dft", "energy_above_hull_meV_per_atom": 127, "magnetic_order": "none"}, "notes_on_the_results": {"notes": ["Its heat of solution on Ge is 0.29 eV, counted from black As (space group Cmce, not its usual form). By these energies the host lies above a mixture of other phases, and so can't grow in equilibrium. The conditions that those would set stand in for its growth, with a chemical potential, counted from the element at 0 K, of 0.00 eV for Ge. The heat would be 3.82 eV on W. At saturation the heat on Ge is 0.45 eV, with chemical potentials, counted from the elements at 0 K, of −0.16 eV for As and 0.00 eV for Ge, in equilibrium with elemental Ge, elemental W and solid W₂As₃ from the Materials Project. The higher the heat at saturation, the less dissolves. The host lies 127 meV per atom above its competing phases of other formulas, and is taken as level with them for the chemical potentials, which is a convention: setting them by the host and some of those phases could move a heat by many times that much.", "With the As on Ge, relaxing moves the nearest atoms: 5 Ge by 0.03 Å outwards on average; 5 W by 0.02 Å inwards. The As ends 0.03 Å off the site, and as nearest neighbours has 5 W at 2.66 to 2.77 Å and 5 Ge at 2.68 to 2.79 Å. By the cell's stress and the host's bulk modulus, each atom of As would swell the crystal by 1.1 Å³, or 8% of a mean atom's volume. This state has no moments, and no run started with one on the solute.", "On W the As would change the volume by +11.7 Å³, ends 0.56 Å off the site, and has 8 Ge at 2.46 to 2.88 Å and 2 W at 2.92 Å.", "No site between the atoms was calculated. Each cell was relaxed again after the As had been pushed 0.3 Å off its place, so that no symmetry could hold it. That lowered the cell's energy by 0.27 eV for the lone As on W, and the results above are for that form. A lower form may still have been missed. Zero-point motion and the entropy of vibrations are left out.", "The remaining notes are on the crystal's structure and ground state.", "Another structure of this formula, one from the Materials Project in space group Pnma, lies 58 meV per atom below the crystal."]}, "run_times": {"this_property": ["Choice of a supercell: 2 s on 16 vCPUs (AMD EPYC).", "r²SCAN single point (3 atoms, 3,200 k-points): 13 s on 4 vCPUs (AMD EPYC).", "r²SCAN single point, 2 runs (3 atoms, 3,200 k-points): 13 s each on 4 vCPUs (Intel Xeon).", "r²SCAN single point, 6 runs (48 atoms): from 26 s (3×3×3 k-mesh, spin-polarised) to 2.0 min (200 k-points) on 16 vCPUs, summing to 7.1 min.", "r²SCAN relaxation in a fixed cell, 7 runs (48 atoms, 3×3×3 k-mesh): from 24 s to 1.9 min (both of those: 5 steps) on 16 vCPUs (Intel Xeon), summing to 6.9 min.", "Together these used 3.8 vCPU-hours.", "Its runs, timed or not, include those on the perfect crystal, but not any shared ones behind its elements' energies and its competing phases."]}}